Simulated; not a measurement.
{"formula": "Li4Cr3Sn2V3O16", "space_group": "P1", "property": "magnetic ground state among collinear orders", "method": {"name": "r²SCAN+U (U = 1 eV on Cr and 1 eV on V)", "program": "dft", "known_error": "On oxides and halides with a U in our tests, it told rightly whether a magnet has a net moment or is an antiferromagnet in 158 of 184, missed measured ordered moments by 0.3 μB on average, and gave an order to 10 of 11 that really have none. Its competing phases and elements may have used any of our builds. Put on one zero, their energies agreed within 0.13 meV per atom in nine of ten, but about one magnetic run in fifty ended in another state."}, "notes": ["The moments are spins alone, and a site's is that within a sphere whose radius is about 0.4 of its atom's shortest bond.", "A label such as Cr1 counts that element's sites, in the structure's order.", "The values with spin–orbit coupling rest on a further run, with no atom moved and the spins started along c. All the others leave it out.", "In our tests on oxides, the gap in r²SCAN with a U missed measured ones by 0.5 eV on average, and was about as often too wide as too narrow."], "caution": "Some of these results are doubtful; see the notes after them.", "structure": {"cell": {"a": 5.83, "b": 5.876, "c": 9.65, "alpha": 89.8, "beta": 89.55, "gamma": 60.12}, "sites": [["Li", "1a", 0, 0, 0], ["Li", "1a", -0.0008, 1.0006, 0.502], ["Li", "1a", 0.343, 0.3315, 0.1004], ["Li", "1a", 0.6751, 0.6682, 0.5983], ["Cr", "1a", 0.1732, 0.1698, 0.7806], ["Cr", "1a", 0.3433, 0.8297, 0.2815], ["Cr", "1a", 0.8337, 0.34, 0.281], ["Sn", "1a", 0.3321, 0.3339, 0.5013], ["Sn", "1a", 0.6693, 0.6631, 0.003], ["V", "1a", 0.1761, 0.656, 0.783], ["V", "1a", 0.6565, 0.1766, 0.7753], ["V", "1a", 0.8326, 0.829, 0.2752], ["O", "1a", 0.0388, 0.4809, 0.6575], ["O", "1a", 0.1619, 0.6809, 0.396], ["O", "1a", 0.1616, 0.1586, 0.395], ["O", "1a", 0.3254, 0.8348, 0.8921], ["O", "1a", 0.3628, 0.3109, 0.8914], ["O", "1a", 0.4909, 0.0348, 0.6549], ["O", "1a", 0.4934, 0.4804, 0.6539], ["O", "1a", 0.5205, 0.5181, 0.1581], ["O", "1a", 0.5256, 0.9652, 0.1563], ["O", "1a", 0.6818, 0.6769, 0.3863], ["O", "1a", 0.6811, 0.1603, 0.3934], ["O", "1a", 0.8438, 0.3183, 0.8967], ["O", "1a", 0.8465, 0.8321, 0.8925], ["O", "1a", 0.9729, 0.521, 0.1569], ["O", "1a", 0.9898, 0.0099, 0.6884], ["O", "1a", 0.9981, 0.9934, 0.1869]], "relaxed_in": "r²SCAN+U (U = 1 eV on Cr and 1 eV on V)", "starting_structure": "a calculated one from the Materials Project"}, "values": {"magnetic_order": "antiferromagnetic", "kind_of_order_is_decided_in_this_method": true, "net_moment_μB_per_formula_unit": 0.0, "site_moments_μB": {"Cr1": [2.39, -2.39], "Cr2": [2.4, -2.4], "Cr3": [2.41, -2.41], "V1": [1.41, -1.41], "V2": [0.89, -0.89], "V3": [0.79, -0.79], "O5": [0.03, -0.03], "O10": [0.03, -0.03]}, "with_spin_orbit": {"sizes_of_spin_moments_μB": {"Cr": 2.4, "V": {"from": 0.79, "to": 1.41}}}, "without_it_on_the_same_k_points": {"sizes_of_spin_moments_μB": {"Cr": 2.4, "V": {"from": 0.79, "to": 1.41}}}, "list_of_orders": [{"order": "spins opposed in none of the V1–V2 pairs at 2.82 Å, all of the Cr1–V2 pairs at 2.83 Å, none of the Cr2–V3 pairs at 2.84 Å, none of the V1–V3 pairs at 5.06 Å and all of the Cr3–V2 pairs at 5.07 Å", "energy_meV_per_magnetic_atom": -8.5}, {"order": "the ground state's order (spins opposed in none of the V1–V2 pairs at 2.82 Å, all of the Cr1–V2 pairs at 2.83 Å, all of the Cr2–V3 pairs at 2.84 Å, none of the V1–V3 pairs at 5.06 Å and all of the Cr3–V2 pairs at 5.07 Å)", "energy_meV_per_magnetic_atom": -8.5}, {"order": "spins opposed in none of the V1–V2 pairs at 2.82 Å, all of the Cr1–V2 pairs at 2.83 Å, none of the Cr2–V3 pairs at 2.84 Å, none of the V1–V3 pairs at 5.06 Å and none of the Cr3–V2 pairs at 5.07 Å", "energy_meV_per_magnetic_atom": -8.5}, {"order": "Cr opposed to V (spins opposed in none of the V1–V2 pairs at 2.82 Å, all of the Cr1–V2 pairs at 2.83 Å, all of the Cr2–V3 pairs at 2.84 Å, none of the V1–V3 pairs at 5.06 Å and all of the Cr3–V2 pairs at 5.07 Å)", "energy_meV_per_magnetic_atom": -3.0}, {"order": "parallel spins", "energy_meV_per_magnetic_atom": 0}, {"order": "spins opposed in all of the V1–V2 pairs at 2.82 Å, none of the Cr1–V2 pairs at 2.83 Å, none of the Cr2–V3 pairs at 2.84 Å, all of the V1–V3 pairs at 5.06 Å and all of the Cr3–V2 pairs at 5.07 Å", "energy_meV_per_magnetic_atom": 0.7}]}, "ground_state": {"method": "r²SCAN+U", "program": "dft", "energy_above_hull_meV_per_atom": 10}, "notes_on_the_results": {"notes": ["By their coarse meshes of k-points, the list's energies can be several meV off.", "Spins are parallel out to 2.81 Å, and opposed in all of the Cr1–V2 pairs at 2.84 Å and in all of the Cr2–V3 pairs at 2.85 Å.", "This is the lowest state found from 87 collinear starts. The list's distances and energies, per Cr or V atom, are from rougher runs with fewer k-points, on the structure relaxed from parallel spins. With the two compared states relaxed and with the full k-points, this state lies 11.3 meV per Cr or V atom below parallel spins. The list leaves out further states, from −8.5 up.", "The electrons with a U may settle in several states, and this is the lowest that a search found in this cell."]}}